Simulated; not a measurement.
{"formula": "Ca3GeO", "space_group": "Pnma", "property": "vacancy", "of": {"defect": "Ca vacancy", "site": ["Ca", "8d", 0.2353, 0.0195, 0.7353], "charge": 0}, "method": {"name": "r²SCAN supercell, relaxed in a fixed cell", "program": "dft", "known_error": "In 25 pure metals the vacancy's energy was 0.3 eV from the measured one on average and up to 1.1 eV off, and five vacancies other than O's in compounds with a gap were 0.2 to 1.1 eV too low; no alloy or metallic compound was checked, and of magnetic compounds only two oxides, whose O vacancies were 0.3 and 0.9 eV too high."}, "notes": ["It is in a supercell of 80 atoms that repeats every 13.3 Å.", "In the compound the chemical potential of Ca is at most its element's, and wherever it is lower, the vacancy costs less by as much.", "This functional tends to spread holes that may really be localised, with a distortion and a deep level, and no starting structure was made to localise one.", "Only the neutral defect was calculated, though in a crystal with a gap a charged one may cost less.", "An element's sites are numbered in the order in which the structure lists them."], "caution": "Some of these results are doubtful; see the notes after them.", "values": {"formation_energy_with_its_atom_put_in_its_element_eV": 1.63, "the_same_with_no_atom_moved_eV": 2.93, "element_as": "fcc Ca (space group Fm-3m)", "change_of_net_moment_muB": 0.0}, "structure": {"cell": {"a": 6.649, "b": 9.413, "c": 6.669}, "sites": [["Ca", "4c", 0.002, 0.25, 0.0384], ["Ca", "8d", 0.2353, 0.0195, 0.7353], ["Ge", "4c", 0.4934, 0.25, -0.0011], ["O", "4a", 0, 0, 0]], "relaxed_in": "r²SCAN", "starting_structure": "a measured one from the Crystallography Open Database"}, "ground_state": {"method": "r²SCAN", "program": "dft", "energy_above_hull_meV_per_atom": 0, "magnetic_order": "none"}, "notes_on_the_results": {"notes": ["Of the sites that DFT relaxed, the cheapest is Ca2.", "Relaxing moves the nearest atoms: 2 O by 0.07 Å outwards on average.", "The crystal's gap in r²SCAN is 0.43 eV, and the vacancy leaves 2.0 holes in the valence band or near it. Electrons or holes crowd the band of so small a cell, and an estimate of that, 0.48 eV, has been taken off the energy. Even so, the vacancy's energy can lie 0.5 eV from a lone one's.", "A learned potential (PET-OMat) gave DFT its first guesses, and found no other low minimum by pushing the atoms around this vacancy. From the undistorted crystal, DFT reached the same energy. Also relaxed: Ca1, at the same energy (its largest move is Ca's 0.42 Å).", "The remaining notes are on the crystal's structure and ground state.", "In r²SCAN, a gap as narrow as this crystal's is often half the real one, or less."]}, "run_times": {"this_property": ["The learned potential PET-OMat, relaxations of a supercell with a vacancy (79 atoms, 2 defect positions): 32 s on 16 vCPUs (Intel Xeon).", "r²SCAN relaxation in a fixed cell, 5 runs (8 k-points): from 64 s (79 atoms, 5 steps) to 1.9 min (80 atoms, 7 steps) on 16 vCPUs (AMD EPYC), summing to 7.2 min.", "r²SCAN single point, 12 runs (79 atoms): from 33 s (8 k-points) to 2.3 min (3×3×3 k-mesh) on 16 vCPUs (AMD EPYC), summing to 17 min.", "r²SCAN single point, 2 runs (20 atoms): 19 s (32 k-points) and 31 s (108 k-points) on 4 vCPUs (AMD EPYC).", "Together these used 6.7 vCPU-hours.", "Its runs, timed or not, include those on the perfect crystal, but not any shared ones behind its element's energy."]}}